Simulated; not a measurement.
{"material": "amorphous La₀.₉Mg₀.₁O₁.₄₅ on GaN", "family": "amorphous insulators on GaN and silicon carbide", "design": {"channel": "GaN", "host": "La", "guest": "Mg", "share": 0.1, "nitrogen": 0}, "what": "one cell of amorphous La₀.₉Mg₀.₁O₁.₄₅", "formula": "La34Mg4O55", "method": "Quenched from the melt with the learned potential PET-MAD, which also gave the vibrations, and relaxed with its cell in r²SCAN (our DFT code). The gap with vibrations is from one snapshot, so its difference from the gap at rest is noisy. A gap is at Γ. It passes over one filled level for every 20 anions, and up to as many empty ones that are spread over fewer than ten atoms. The optical permittivity is from r²SCAN in VASP.", "check_against_measurements": {"summary": "Barriers for holes were compared with 18 photoemission values from three groups, mostly of simple oxides on GaN. A change of insulator within one group's values was 0.63 eV off, against 1.03 eV for predicting no change, but among the metal oxides alone it was hardly better than predicting no change. Barriers for electrons failed the same check (1.6 eV off, no better than no change), and oxynitrides, the interface's own dipole and the other properties are unchecked.", "properties": {"barrier for holes": {"bar": "missed, with an error in a change of 0.63 eV, where 0.5 was allowed and predicting no change gives 1.03", "least_change_taken_as_resolved": "0.65 eV"}}, "failed": {"barrier for electrons": "an error in a change of 1.63 eV, against a bar of 0.50 and 1.60 for predicting no change"}}, "known_limit": "Against 12 measured cases on GaN and SiC, ten of this method's conduction edges were within about 0.8 eV, as often high as low. MgO's was about 3 eV too low, and that of an oxide of Al and Ti 1.5 eV too high. So a change in the barrier for electrons between insulators was no better than predicting none.", "caveats": ["By our own rule, a cell is partly crystallised if its cations' strongest Bragg peak is over half a perfect crystal's. Glassy ones have 0.15 to 0.4 of it, and some lie between.", "The hybrid's gaps of these glasses can miss those of real films by about 2 eV either way. Silica's is 9.9 eV against a measured 8.9 (Afanas'ev and Stesmans, 2000), and MgO's barriers on GaN are 2.3 eV for holes and 0.1 for electrons, against a measured 1.2 and 2.8 (Supardan and colleagues, 2019)."], "quench_ps": 14.4, "partly_crystallised": false, "density_g_cm3": 5.771, "optical_permittivity_zz": 4.041, "gap_ev": {"r2scan": 3.694, "hse06": 4.68, "dielectric_dependent_pbe0": 5.391, "dielectric_dependent_pbe0_with_vibrations": 5.262}, "cations": {"La": {"anions_around": 6.029, "median_bond_angstrom": 2.445}, "Mg": {"anions_around": 4.25, "median_bond_angstrom": 1.988}}, "largest_force_left_ev_angstrom": 0.032, "structure_from_learned_potential": {"lattice_angstrom": [[11.72, 0.0, 0.0], [0.0, 11.72, 0.0], [0.0, 0.0, 11.72]], "sites_fractional": [["O", 0.3334, 0.6802, 0.2283], ["La", 0.6653, 0.528, 0.0321], ["La", 0.3579, 0.5795, 0.0255], ["O", 0.2364, 0.8752, 0.5845], ["O", 0.771, 0.2421, 0.6728], ["Mg", 0.2363, 0.1798, 0.7412], ["O", 0.3429, 0.1142, 0.6267], ["O", 0.7261, 0.8554, 0.8576], ["La", 0.7561, 0.4294, 0.748], ["La", 0.2244, 0.2593, 0.0983], ["La", 0.8646, 0.7312, 0.782], ["La", 0.903, 0.7568, 0.2461], ["Mg", 0.4526, 0.0868, 0.7684], ["O", 0.8535, 0.0056, 0.6127], ["O", 0.1006, 0.3827, 0.2033], ["La", 0.2496, 0.7772, 0.4115], ["La", 0.088, 0.0045, 0.2305], ["La", 0.5137, 0.7559, 0.2358], ["O", 0.4927, 0.4634, 0.6434], ["O", 0.6396, 0.5885, 0.832], ["O", 0.9917, 0.882, 0.0939], ["O", 0.1875, 0.1722, 0.2766], ["O", 0.0536, 0.6383, 0.1869], ["La", 0.0924, 0.7347, 0.0049], ["O", 0.8075, 0.6011, 0.1567], ["La", 0.4463, 0.9238, 0.5737], ["La", 0.5348, 0.2546, 0.0075], ["La", 0.7679, 0.487, 0.3301], ["O", 0.4246, 0.9022, 0.3675], ["O", 0.1773, 0.0542, 0.0523], ["Mg", 0.7756, 0.0542, 0.2706], ["O", 0.9339, 0.7852, 0.6013], ["La", 0.9709, 0.584, 0.5504], ["La", 0.7331, 0.0571, 0.7649], ["O", 0.3902, 0.6869, 0.5427], ["La", 0.05, 0.9539, 0.5863], ["O", 0.3005, 0.4043, 0.4222], ["O", 0.8333, 0.6695, 0.4088], ["La", 0.5098, 0.0638, 0.2665], ["O", 0.5102, 0.924, 0.1104], ["O", 0.1436, 0.5985, 0.7045], ["O", 0.0663, 0.8732, 0.3791], ["O", 0.0662, 0.146, 0.4873], ["La", 0.975, 0.2441, 0.6323], ["La", 0.271, 0.2105, 0.4687], ["O", 0.4077, 0.1573, 0.121], ["O", 0.1695, 0.5388, 0.9928], ["O", 0.9463, 0.6038, 0.9109], ["O", 0.6404, 0.3973, 0.4494], ["O", 0.5384, 0.6865, 0.0427], ["La", 0.2463, 0.7673, 0.7573], ["O", 0.9277, 0.405, 0.4569], ["La", 0.2945, 0.5106, 0.591], ["La", 0.8403, 0.2313, 0.0558], ["O", 0.2734, 0.7959, 0.9637], ["O", 0.6807, 0.1192, 0.1433], ["O", 0.3402, 0.4212, 0.1616], ["O", 0.0817, 0.1035, 0.7418], ["O", 0.0505, 0.8437, 0.8261], ["O", 0.1846, 0.3273, 0.6712], ["O", 0.4776, 0.4333, 0.9441], ["La", 0.3601, 0.9887, 0.99], ["La", 0.0343, 0.0219, 0.9167], ["O", 0.6807, 0.0651, 0.4037], ["O", 0.7349, 0.3562, 0.9402], ["La", 0.5446, 0.7655, 0.85], ["La", 0.6278, 0.2141, 0.5215], ["La", 0.9716, 0.4846, 0.0839], ["O", 0.4127, 0.9095, 0.7813], ["La", 0.2039, 0.526, 0.2776], ["O", 0.3899, 0.6349, 0.8164], ["O", 0.5751, 0.5973, 0.3409], ["O", 0.4631, 0.2112, 0.3932], ["La", 0.7728, 0.8656, 0.4989], ["O", 0.5725, 0.0676, 0.6503], ["O", 0.5725, 0.0771, 0.9026], ["La", 0.0, 0.2726, 0.3297], ["O", 0.0264, 0.3014, 0.9786], ["O", 0.9468, 0.4263, 0.7084], ["O", 0.9233, 0.1135, 0.2272], ["Mg", 0.4923, 0.5058, 0.7997], ["O", 0.3391, 0.1599, 0.8737], ["La", 0.4811, 0.403, 0.3094], ["O", 0.8647, 0.3611, 0.2065], ["O", 0.7848, 0.5938, 0.643], ["La", 0.0995, 0.4479, 0.8268], ["O", 0.1578, 0.607, 0.4564], ["O", 0.8428, 0.0673, 0.94], ["La", 0.5886, 0.607, 0.5433], ["O", 0.6187, 0.8081, 0.5967], ["O", 0.7456, 0.8894, 0.2404], ["La", 0.6985, 0.9481, 0.0417], ["O", 0.6076, 0.3891, 0.1614]]}, "structure_after_r2scan": {"lattice_angstrom": [[11.656, 0.007, -0.145], [0.007, 11.688, 0.382], [-0.145, 0.382, 12.052]], "sites_fractional": [["O", 0.3315, 0.6762, 0.2404], ["La", 0.6691, 0.5222, 0.0396], ["La", 0.3556, 0.5745, 0.0331], ["O", 0.2299, 0.8817, 0.5783], ["O", 0.7715, 0.2423, 0.673], ["Mg", 0.2347, 0.1885, 0.7394], ["O", 0.3345, 0.1209, 0.6292], ["O", 0.7245, 0.8572, 0.857], ["La", 0.7342, 0.4201, 0.7412], ["La", 0.2202, 0.2656, 0.11], ["La", 0.831, 0.7133, 0.7798], ["La", 0.9101, 0.7541, 0.2387], ["Mg", 0.451, 0.0812, 0.7598], ["O", 0.8471, 0.0126, 0.6038], ["O", 0.0988, 0.3834, 0.2163], ["La", 0.2438, 0.7787, 0.4202], ["La", 0.0911, 0.997, 0.221], ["La", 0.5088, 0.7521, 0.2381], ["O", 0.5212, 0.4695, 0.6666], ["O", 0.6486, 0.6078, 0.8462], ["O", 0.9964, 0.8829, 0.0814], ["O", 0.1842, 0.1629, 0.2793], ["O", 0.0603, 0.638, 0.1776], ["La", 0.0912, 0.7392, 0.9923], ["O", 0.8113, 0.5993, 0.1597], ["La", 0.4507, 0.9208, 0.5686], ["La", 0.533, 0.2527, 0.9971], ["La", 0.7751, 0.4857, 0.3359], ["O", 0.4164, 0.9026, 0.3638], ["O", 0.1782, 0.0627, 0.0517], ["Mg", 0.7777, 0.0483, 0.2571], ["O", 0.931, 0.7828, 0.6099], ["La", 0.9704, 0.5923, 0.5549], ["La", 0.735, 0.0526, 0.7626], ["O", 0.3866, 0.6887, 0.5537], ["La", 0.0471, 0.9638, 0.6164], ["O", 0.3117, 0.3998, 0.4357], ["O", 0.8461, 0.6646, 0.4061], ["La", 0.5089, 0.0603, 0.2612], ["O", 0.5095, 0.9209, 0.1071], ["O", 0.1524, 0.5983, 0.7061], ["O", 0.0598, 0.856, 0.3575], ["O", 0.0706, 0.1558, 0.4986], ["La", 0.976, 0.2656, 0.6262], ["La", 0.2769, 0.2009, 0.4636], ["O", 0.4055, 0.158, 0.1153], ["O", 0.1677, 0.5405, 0.9868], ["O", 0.9421, 0.6082, 0.9108], ["O", 0.6483, 0.3764, 0.4409], ["O", 0.5364, 0.675, 0.0598], ["La", 0.2509, 0.769, 0.7548], ["O", 0.9349, 0.3972, 0.4578], ["La", 0.2922, 0.5025, 0.5994], ["La", 0.8425, 0.2349, 0.054], ["O", 0.2792, 0.7989, 0.9637], ["O", 0.6799, 0.1194, 0.1324], ["O", 0.3328, 0.4223, 0.1732], ["O", 0.0758, 0.1167, 0.7455], ["O", 0.0649, 0.8666, 0.8176], ["O", 0.1789, 0.3438, 0.688], ["O", 0.471, 0.4363, 0.9468], ["La", 0.3558, 0.9955, 0.9898], ["La", 0.0337, 0.0315, 0.9189], ["O", 0.6898, 0.0513, 0.3885], ["O", 0.7217, 0.3539, 0.9368], ["La", 0.5343, 0.7783, 0.8801], ["La", 0.651, 0.1921, 0.5089], ["La", 0.974, 0.4887, 0.0908], ["O", 0.4154, 0.9043, 0.7679], ["La", 0.2041, 0.5255, 0.291], ["O", 0.3964, 0.6468, 0.8272], ["O", 0.5789, 0.5888, 0.3417], ["O", 0.47, 0.1943, 0.3916], ["La", 0.7854, 0.8678, 0.4861], ["O", 0.5712, 0.0663, 0.6457], ["O", 0.5723, 0.0674, 0.8963], ["La", 0.9965, 0.2606, 0.3299], ["O", 0.0289, 0.3058, 0.9916], ["O", 0.9342, 0.4379, 0.7103], ["O", 0.9269, 0.1089, 0.2219], ["Mg", 0.5009, 0.5243, 0.8106], ["O", 0.3445, 0.1549, 0.8636], ["La", 0.4867, 0.3966, 0.3105], ["O", 0.8596, 0.3586, 0.2054], ["O", 0.7642, 0.5917, 0.6354], ["La", 0.0883, 0.4534, 0.8322], ["O", 0.1583, 0.5989, 0.4645], ["O", 0.8406, 0.0767, 0.9384], ["La", 0.5825, 0.6138, 0.5392], ["O", 0.6215, 0.8125, 0.5638], ["O", 0.7533, 0.8863, 0.2298], ["La", 0.699, 0.9526, 0.0375], ["O", 0.5974, 0.3818, 0.1581]]}, "run_times": ["r²SCAN and HSE06 on the channel's crystal in our DFT code (4 atoms): 11 s on 16 vCPUs (Intel Xeon).", "melt, quench and vibrations of the glass with PET-MAD, 6 runs (93 atoms): 1,306 to 1,490 s each on 4 vCPUs (AMD EPYC, Intel Xeon).", "r²SCAN relaxation of the glass in our DFT code, 6 runs (93 atoms): 139 to 777 s each on 16 vCPUs (AMD EPYC).", "levels of the glass in our DFT code, once with HSE06 and twice with dielectric-dependent PBE0, 6 runs (93 atoms): 249 to 1,548 s each on 16 vCPUs (AMD EPYC, Intel Xeon).", "melt and quench of the insulator on the channel with PET-MAD, 10 runs (275 atoms): 1,322 to 2,074 s each on 16 vCPUs (AMD EPYC).", "r²SCAN relaxation of the stack in our DFT code, 10 runs (365 atoms): 658 to 1,052 s each on 16 vCPUs (AMD EPYC, Intel Xeon)."]}